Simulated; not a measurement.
{"formula": "La2Ru3Ge", "space_group": "R-3m", "property": "plasma frequency and Fermi velocity", "method": {"name": "r²SCAN", "program": "The DFT code and BoltzTraP2 26.3.1", "known_error": "In our tests on 28 metals, its plasma frequencies missed the measured ones by 13% in the median and were mostly too high, most of all in the magnets Fe and FeSn, at 1.7 and 2.6 times the measured."}, "notes": ["BoltzTraP2 interpolated the bands from 518 irreducible k-points. The sums over the Fermi surface are at 300 K, without spin–orbit coupling. The plasma frequency is Drude's, unscreened. All electrons are taken to have one mean free path λ, which isn't calculated. Correlations that make electrons heavier are left out."], "values": {"plasma_frequency_eV": 3.27, "rms_fermi_velocity_1e5_m_per_s": 3.14, "resistivity_times_mean_free_path_1e-16_ohm_m2": 16.6, "lowest_plasma_frequency_eV": 3.21, "highest_plasma_frequency_eV": 3.3, "resistivity_times_mean_free_path_along_best_axis_1e-16_ohm_m2": 16.2, "resistivity_times_mean_free_path_along_worst_axis_1e-16_ohm_m2": 17.5}, "structure": {"cell": {"a": 5.7, "c": 12.062}, "sites": [["La", "6c", 0, 0, 0.3676], ["Ru", "9d", 0.5, 0, 0.5], ["Ge", "3a", 0, 0, 0]], "relaxed_in": "r²SCAN", "starting_structure": "a calculated one from the Alexandria database"}, "ground_state": {"method": "r²SCAN", "program": "dft", "energy_above_hull_meV_per_atom": 73, "magnetic_order": "none"}, "notes_on_the_results": {"notes": ["The plasma frequency is 3.30 eV in the ab plane and 3.21 along c, with a root mean square of 3.27. On their own k-mesh, these sums have 0.78 states per eV and atom at the Fermi level.", "The resistivity times λ is 16.2 × 10⁻¹⁶ Ω m² in the ab plane and 17.5 along c, with a harmonic mean of 16.6."]}, "run_times": {"this_property": ["r²SCAN single point with band energies, 2 runs (6 atoms, 500 k-points): 12 s (bands at 77 k-points) and 18 s (bands at 231 k-points) on 4 vCPUs (AMD EPYC).", "r²SCAN single point with band energies, 3 runs (6 atoms, 500 k-points): from 8 s (bands at 518 k-points) to 10 s (bands at 320 k-points) on 16 vCPUs (AMD EPYC), summing to 28 s.", "BoltzTraP2, band interpolation and Boltzmann transport, 3 runs (6 atoms, 9 bands): from 9 s (77 irreducible k-points) to 11 s (518 irreducible k-points) on 4 vCPUs (Intel Xeon), summing to 29 s.", "Together these used 11 vCPU-minutes."]}}